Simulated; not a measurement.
{"formula": "BeNH", "space_group": "P4/nmm", "property": "relaxed structure and formation energy", "method": {"name": "r²SCAN+rVV10", "program": "dft", "known_error": "On layered crystals in our tests, it missed measured formation enthalpies by 0.08 eV per atom and volumes by 1.9% on average. Its competing phases and elements may have used any of our builds. Put on one zero, their energies agreed within 0.13 meV per atom in nine of ten, but about one magnetic run in fifty ended in another state."}, "notes": ["A learned potential took the relaxation's first steps, and DFT finished it. No distortion of lower symmetry was looked for, except any that an order of spins or orbitals brings, so the crystal may be unstable against one.", "The hull is built from a list of measured and predicted phases of these elements, in the same method. Most of those were relaxed by a learned potential and then loosely by DFT, which in a few left the potential's cell as it was.", "The formation energy leaves out zero-point energy, which matters with so much hydrogen, and in our tests those of compounds rich in N–H bonds lay 0.06 to 0.19 eV per atom below their measured enthalpies.", "The formation energy is relative to hcp Be, N₂ molecules and H₂ molecules.", "Our list of phases has no other structure of this formula, so none was compared.", "The gap in r²SCAN+rVV10 is typically 20 to 30% too narrow, by our tests."], "structure": {"origin_choice": 2, "cell": {"a": 3.064, "c": 4.52}, "sites": [["Be", "2a", 0.75, 0.25, 0], ["N", "2c", 0.25, 0.25, 0.179], ["H", "2c", 0.25, 0.25, 0.4032]], "relaxed_in": "r²SCAN+rVV10", "before_relaxation": {"source": "a calculated one from the Open Quantum Materials Database", "space_group": "P4/nmm", "origin_choice": 2, "cell": {"a": 3.063, "c": 4.819}, "sites": [["Be", "2a", 0.75, 0.25, 0], ["N", "2c", 0.25, 0.25, 0.1682], ["H", "2c", 0.25, 0.25, 0.3799]]}}, "values": {"formation_energy_eV_per_atom": -0.911, "energy_above_hull_meV_per_atom": 0, "cohesive_energy_eV_per_atom": 4.58, "band_gap_eV": 3.86, "gap_is_direct": true, "least_direct_gap_eV": 3.86, "density_g_per_cm3": 1.88, "volume_Å3_per_atom": 7.07, "magnetic_order": "none", "dimensions_of_bonding": 2, "is_polar": false, "nearest_neighbours_Å": {"N–H": 1.01, "Be–N": 1.73}, "neighbours": {"Be": "4 N at 1.73 Å [BeN₄ tetrahedron, angles 103 to 124°]", "N": "1 H at 1.01 Å and 4 Be at 1.73 Å", "H": "1 N at 1.01 Å, facing 4 N at 2.87 Å (N–H···N 131°, beyond van der Waals contact)"}, "shortest_distances_of_other_pairs_Å": {"Be–Be": 2.17}, "lowest_mixture_of_other_formulas": [{"formula": "Be(NH2)2", "space_group": "I4_1/acd", "share_of_atoms": 0.583, "formation_energy_eV_per_atom": -0.648, "structure_is_from": "the Materials Project"}, {"formula": "Be3N2", "space_group": "Ia-3", "share_of_atoms": 0.417, "formation_energy_eV_per_atom": -1.261, "structure_is_from": "the Materials Project"}], "energy_above_that_mixture_meV_per_atom": -8}, "notes_on_the_results": {"notes": ["Through its 4 N, Be shares edges with 4 Be, and corners with 4 Be (Be–N–Be 124°).", "The strongest bonds, judged by their lengths, form layers, and the shortest contact between those is H–H at 2.34 Å. Between atoms other than H it is N–N at 3.62 Å.", "No moments survive from a start with parallel spins.", "The band gap is direct, at Γ."]}, "run_times": {"relaxation_and_ground_state": ["The learned potential PET-MAD, first guess at the structure, which DFT may not use (6 atoms): 13 s on 4 vCPUs (AMD EPYC).", "r²SCAN+rVV10 single point (6 atoms, 192 k-points, spin-polarised): 7 s on 4 vCPUs (Intel Xeon).", "r²SCAN+rVV10 relaxation, 2 runs (6 atoms): 8 s (192 k-points, 9 steps) and 8 s (864 k-points, 2 steps) on 4 vCPUs (Intel Xeon).", "r²SCAN+rVV10 single point with band energies, 2 runs (6 atoms, 192 k-points): 4 s (bands at 13 k-points) and 5 s (bands at 144 k-points) on 4 vCPUs (Intel Xeon).", "Together these used 3.0 vCPU-minutes."]}}